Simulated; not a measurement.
{"material": "Ga0.75Sc0.25N with Y on 8.33% of the cation sites, stress-free", "series": ["Wurtzites with 4 Y on cation sites, in a cell of 48 formula units, stress-free: the host changes", "Ga0.75Sc0.25N with 4 X on cation sites, in a cell of 48 formula units, stress-free: the element X changes", "Ga0.75Sc0.25N with n Y on cation sites, in a cell of 48 formula units, stress-free: the number n changes"], "method": "Plane-wave PAW DFT in our DFT code, with static nuclei, in a neutral periodic cell of 48 formula units, Ga32Sc12Y4N48. Structures were searched with the learned potential PET-MAD, which also proposed the steps, and relaxed on r²SCAN+rVV10's forces at the k-point (¼, ¼, ¼). Values in r²SCAN, PBEsol and LDA are each relaxed again in that functional, on its own lattice, and HSE06's are single points on the r²SCAN+rVV10 structures. Energies, gaps and charges are taken on four k-points that include Γ, after a search for lower electronic states, which also tries spin in the main method, and in the others if the gap is narrow. A gap is between the last filled and the first empty level there, a defect's included. The smooth cutoff is centred at 570 eV, or 510 eV in HSE06. The cell's size and c/a are free, and it keeps its hexagonal or cubic shape. The cations are in one fixed quasi-random arrangement. Coordinations are Hoppe's effective ones, with their weighted bond lengths. The layered structure is the wurtzite's own cell, relaxed with each column's mean buckling held at zero, so it needn't be a minimum. Rock salt and zinc blende have a quasi-random arrangement of their own. Two cells' levels are lined up by the mean electrostatic potential at their N atoms. There is no vibrational, surface or interface energy.", "known_errors": ["The checks against measurements give mean differences, for r²SCAN+rVV10 unless another method is named. Our marks were set beforehand. A value's is in brackets, and changes between compositions or stresses have to be within 50% of their size, with 80% going the right way.", "The lattice constant a, against AlScN and GaScN films: 0.8% off on 13 values (mark 1%); the changes are 31% off; 9 of 9 go the right way. This met our marks.", "The ratio c/a, against AlScN, AlBN, GaScN and ZnMgO films: 0.9% off on 20 values (mark 1.5%); the changes are 33% off; 12 of 12 go the right way. This met our marks.", "The HSE06 gap, against AlScN, AlBN, AlYN and ZnMgO films: 12% off on 13 values (mark 10%); the changes are 39% off; 7 of 8 go the right way. This missed our marks.", "The dopant's share past which rock salt is lower than wurtzite, against where it first appears in films: 33% off on 4 values (mark 25%). This missed our marks. It's 49% against 35 to 40% in AlScN, 37% against 58% in ZnMgO, and 19% against 30% in AlCrN.", "Other dopants weren't checked, nor the effects of vacancies or strain.", "VASP's r²SCAN+rVV10 differs by 1% on 7 energies (of 339 meV per formula unit on average).", "In undoped crystals, on 33 energies (of 350 meV per formula unit on average), the differences from the RPA are 3% for r²SCAN+rVV10, 5% for r²SCAN, 9% for PBEsol, 6% for LDA and 4% for HSE06.", "A doped cell's stress-free phases are searched twice, the second time harder. So a lower form may remain.", "Another quasi-random arrangement of the dopants changed 36 energies between phases by 5% on average, and 27 meV per formula unit at most."], "energy_over_the_wurtzite_phase_meV_per_formula_unit": {"layered hexagonal (held flat)": {"r²SCAN+rVV10": 219.5, "r²SCAN": 229.4, "PBEsol": 198.2, "LDA": 200.9, "HSE06": 226.1, "methods_agree_on_the_sign": "yes"}, "rock salt": {"r²SCAN+rVV10": 391.1, "r²SCAN": 444.6, "PBEsol": 363.9, "LDA": 359.0, "HSE06": 451.9, "methods_agree_on_the_sign": "yes"}, "zinc blende": {"r²SCAN+rVV10": 70.8, "r²SCAN": 69.8, "PBEsol": 64.4, "LDA": 65.9, "HSE06": 74.7, "methods_agree_on_the_sign": "yes"}}, "lowest_of_these": {"r²SCAN+rVV10": "wurtzite", "r²SCAN": "wurtzite", "PBEsol": "wurtzite", "LDA": "wurtzite", "HSE06": "wurtzite"}, "changes": {"from": "GaN with Sc on 25% of the cation sites, stress-free", "the layered hexagonal (held flat) phase's energy over the wurtzite phase's, in meV per formula unit": {"r²SCAN+rVV10": -48.7, "r²SCAN": -49.4, "PBEsol": -50.1, "LDA": -51.2, "HSE06": -50.0, "methods_agree_on_the_sign": "yes"}, "the rock salt phase's energy over the wurtzite phase's, in meV per formula unit": {"r²SCAN+rVV10": -81.3, "r²SCAN": -84.2, "PBEsol": -82.9, "LDA": -84.6, "HSE06": -84.9, "methods_agree_on_the_sign": "yes"}, "the zinc blende phase's energy over the wurtzite phase's, in meV per formula unit": {"r²SCAN+rVV10": 18.9, "r²SCAN": 18.2, "PBEsol": 17.6, "LDA": 18.8, "HSE06": 18.1, "methods_agree_on_the_sign": "yes"}, "the wurtzite phase's gap, in eV": {"r²SCAN+rVV10": -0.14, "r²SCAN": -0.12, "PBEsol": -0.11, "LDA": -0.15, "HSE06": -0.17, "methods_agree_on_the_sign": "yes"}, "the wurtzite phase's last filled and first empty levels, in eV": {"HSE06": [-0.06, -0.23]}}, "phases": {"wurtzite": {"search": "PET-MAD relaxed 51 starts, of which 51 kept this phase, and r²SCAN+rVV10 refined 2.", "r²SCAN+rVV10": {"a_A": 3.327, "c_A": 5.199, "c_over_a": 1.563, "mean_u": 0.3889, "least_and_most_buckling_of_a_column_A": [0.39, 0.66], "volume_per_cation_site_A3": 24.92, "by_element": {"Ga": {"coordination": 4.0, "bond_A": 1.962, "bader_charge_e": 1.64}, "Y": {"coordination": 4.0, "bond_A": 2.212, "bader_charge_e": 1.98}, "Sc": {"coordination": 4.0, "bond_A": 2.086, "bader_charge_e": 1.89}, "N": {"coordination": 3.8, "bond_A": 1.998, "bader_charge_e": -1.73}}}, "r²SCAN": {"a_A": 3.333, "c_A": 5.218}, "PBEsol": {"a_A": 3.327, "c_A": 5.199}, "LDA": {"a_A": 3.298, "c_A": 5.147}, "gap_eV": {"r²SCAN+rVV10": 2.69, "r²SCAN": 2.71, "PBEsol": 2.27, "LDA": 2.44, "HSE06": 3.49}}, "layered hexagonal (held flat)": {"r²SCAN+rVV10": {"a_A": 3.474, "c_A": 4.606, "c_over_a": 1.326, "mean_u": 0.5, "least_and_most_buckling_of_a_column_A": [0.0, 0.0], "volume_per_cation_site_A3": 24.07, "by_element": {"Ga": {"coordination": 3.9, "bond_A": 1.996, "bader_charge_e": 1.66}, "Y": {"coordination": 4.7, "bond_A": 2.238, "bader_charge_e": 1.98}, "Sc": {"coordination": 4.6, "bond_A": 2.127, "bader_charge_e": 1.9}, "N": {"coordination": 4.0, "bond_A": 2.041, "bader_charge_e": -1.75}}}, "r²SCAN": {"a_A": 3.477, "c_A": 4.632}, "PBEsol": {"a_A": 3.476, "c_A": 4.596}, "LDA": {"a_A": 3.447, "c_A": 4.547}, "gap_eV": {"r²SCAN+rVV10": 1.83, "r²SCAN": 1.82, "PBEsol": 1.41, "LDA": 1.59, "HSE06": 2.57}, "last_filled_and_first_empty_levels'_shifts_from_the_wurtzite_phase_eV": {"HSE06": [0.8, -0.12]}}, "rock salt": {"search": "PET-MAD relaxed 51 starts, of which 51 kept this phase, and r²SCAN+rVV10 refined 4.", "r²SCAN+rVV10": {"a_A": 4.362, "volume_per_cation_site_A3": 20.75, "by_element": {"Ga": {"coordination": 5.7, "bond_A": 2.133, "bader_charge_e": 1.68}, "Sc": {"coordination": 5.9, "bond_A": 2.206, "bader_charge_e": 1.92}, "Y": {"coordination": 5.9, "bond_A": 2.294, "bader_charge_e": 2.0}, "N": {"coordination": 5.7, "bond_A": 2.16, "bader_charge_e": -1.77}}}, "r²SCAN": {"a_A": 4.38}, "PBEsol": {"a_A": 4.361}, "LDA": {"a_A": 4.322}, "gap_eV": {"r²SCAN+rVV10": 1.8, "r²SCAN": 1.92, "PBEsol": 1.28, "LDA": 1.35, "HSE06": 2.52}, "last_filled_and_first_empty_levels'_shifts_from_the_wurtzite_phase_eV": {"HSE06": [0.55, -0.42]}}, "zinc blende": {"search": "PET-MAD relaxed 51 starts, of which 51 kept this phase, and r²SCAN+rVV10 refined 2.", "r²SCAN+rVV10": {"a_A": 4.645, "volume_per_cation_site_A3": 25.06, "by_element": {"Ga": {"coordination": 4.0, "bond_A": 1.967, "bader_charge_e": 1.61}, "Sc": {"coordination": 4.0, "bond_A": 2.075, "bader_charge_e": 1.87}, "Y": {"coordination": 4.0, "bond_A": 2.208, "bader_charge_e": 1.97}, "N": {"coordination": 3.8, "bond_A": 2.0, "bader_charge_e": -1.71}}}, "r²SCAN": {"a_A": 4.655}, "PBEsol": {"a_A": 4.645}, "LDA": {"a_A": 4.602}, "gap_eV": {"r²SCAN+rVV10": 2.61, "r²SCAN": 2.61, "PBEsol": 2.17, "LDA": 2.34, "HSE06": 3.44}, "last_filled_and_first_empty_levels'_shifts_from_the_wurtzite_phase_eV": {"HSE06": [-0.15, -0.2]}}}, "r²SCAN+rVV10_structure_of_the_wurtzite_phase": {"cell_A": [[9.982, 0.0, 0.0], [0.0, 11.526, 0.0], [0.0, 0.0, 10.398]], "fractional_positions": {"Ga": "0.0014 0.0025 0.0012; 0.1635 0.2479 0.0078; 0.9999 0.1609 0.2511; 0.1635 0.4053 0.2540; 0.9953 0.9978 0.5013; 0.1572 0.2460 0.5000; 0.9981 0.1531 0.7525; 0.9998 0.4907 0.0095; 0.1612 0.9215 0.2546; 0.9996 0.5045 0.5033; 0.1606 0.7534 0.5120; 0.9919 0.6722 0.7550; 0.1631 0.9194 0.7478; 0.3345 0.1728 0.2611; 0.5048 0.4106 0.2607; 0.5087 0.2464 0.5028; 0.3316 0.4967 0.0165; 0.4991 0.7588 0.9984; 0.5068 0.9234 0.2542; 0.5064 0.7555 0.5030; 0.4994 0.9173 0.7477; 0.8396 0.2430 0.0038; 0.6660 0.1630 0.2536; 0.6714 0.9975 0.5046; 0.8344 0.2357 0.5011; 0.6722 0.1566 0.7500; 0.8326 0.7605 0.9992; 0.8309 0.9254 0.2528; 0.6684 0.5062 0.5086; 0.8350 0.7534 0.5068; 0.6702 0.6839 0.7503; 0.8379 0.9175 0.7501", "Y": "0.1701 0.4148 0.7539; 0.0008 0.6721 0.2422; 0.8361 0.4069 0.7306; 0.6664 0.5071 0.9877", "Sc": "0.1643 0.7523 0.9802; 0.3253 0.0014 0.0112; 0.4967 0.2496 0.9977; 0.3327 0.9959 0.4804; 0.3311 0.1565 0.7387; 0.4982 0.4163 0.7347; 0.3356 0.6779 0.2418; 0.3324 0.5018 0.4772; 0.3421 0.6701 0.7426; 0.6702 0.9973 0.9928; 0.8302 0.4058 0.2604; 0.6629 0.6750 0.2521", "N": "0.9995 0.0007 0.1910; 0.1662 0.2425 0.1974; 0.9984 0.1600 0.4379; 0.1518 0.4094 0.4446; 0.9996 0.9946 0.6885; 0.1523 0.2334 0.6848; 0.0025 0.1648 0.9431; 0.1682 0.4160 0.9684; 0.0032 0.4841 0.1970; 0.1763 0.7705 0.1771; 0.9991 0.6692 0.4557; 0.1499 0.9110 0.4417; 0.0042 0.5196 0.6880; 0.1577 0.7545 0.7059; 0.9843 0.6574 0.9505; 0.1582 0.9259 0.9345; 0.3334 0.0058 0.2203; 0.5013 0.2486 0.2021; 0.3336 0.1789 0.4506; 0.5153 0.4114 0.4519; 0.3321 0.9847 0.6829; 0.5131 0.2390 0.6908; 0.3219 0.1683 0.9411; 0.4788 0.4164 0.9349; 0.3341 0.4909 0.2136; 0.5009 0.7676 0.1857; 0.3322 0.6848 0.4472; 0.5164 0.9141 0.4406; 0.3388 0.5065 0.6723; 0.5118 0.7601 0.6882; 0.3436 0.6590 0.9506; 0.4907 0.9174 0.9358; 0.6662 0.0044 0.1942; 0.8333 0.2349 0.1932; 0.6681 0.1609 0.4422; 0.8322 0.4123 0.4689; 0.6679 0.9942 0.6957; 0.8360 0.2183 0.6843; 0.6759 0.1701 0.9377; 0.8493 0.4026 0.9480; 0.6605 0.4988 0.2030; 0.8221 0.7695 0.1854; 0.6706 0.6683 0.4524; 0.8330 0.9168 0.4426; 0.6609 0.5207 0.7030; 0.8353 0.7571 0.6939; 0.6668 0.6949 0.9381; 0.8480 0.9180 0.9368"}}, "run_times": ["one phase's search with PET-MAD, and its r²SCAN+rVV10 relaxations in our DFT code, 6 runs (96 atoms): 124 to 456 s each on 8 vCPUs (AMD EPYC, Intel Xeon).", "one route's r²SCAN+rVV10 relaxations and elastic bands in our DFT code, with starts and steps from PET-MAD (96 atoms): 1,271 s on 8 vCPUs (Intel Xeon).", "r²SCAN+rVV10 single points in our DFT code, with a search for lower electronic states and Bader charges (96 atoms): 1,590 s on 8 vCPUs (Intel Xeon).", "the phases, bands and saddle relaxed again in r²SCAN, in our DFT code, with steps from PET-MAD (96 atoms): 534 s on 8 vCPUs (AMD EPYC).", "r²SCAN single points in our DFT code, with a search for lower electronic states (96 atoms): 588 s on 8 vCPUs (Intel Xeon).", "the phases, bands and saddle relaxed again in PBEsol, in our DFT code, with steps from PET-MAD (96 atoms): 1,197 s on 8 vCPUs (Intel Xeon).", "PBEsol single points in our DFT code, with a search for lower electronic states (96 atoms): 103 s on 8 vCPUs (AMD EPYC).", "the phases, bands and saddle relaxed again in LDA, in our DFT code, with steps from PET-MAD (96 atoms): 547 s on 8 vCPUs (Intel Xeon).", "LDA single points in our DFT code, with a search for lower electronic states (96 atoms): 95 s on 8 vCPUs (AMD EPYC).", "HSE06 single points in our DFT code, with a search for lower electronic states (96 atoms): 1,697 s on 16 vCPUs (Intel Xeon)."]}